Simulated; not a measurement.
{"formula": "MgCuZn", "space_group": "P-4m2", "property": "relaxed structure and formation energy", "method": {"name": "r²SCAN", "program": "dft", "known_error": "On alloys and other crystals with few anions or none in our tests, it missed measured formation enthalpies by 0.05 eV per atom and volumes by 1.5% on average. Its competing phases and elements may have used any of our builds. Put on one zero, their energies agreed within 0.13 meV per atom in nine of ten, but about one magnetic run in fifty ended in another state."}, "notes": ["A learned potential took the relaxation's first steps, and DFT finished it. No distortion of lower symmetry was looked for, except any that an order of spins or orbitals brings, so the crystal may be unstable against one.", "The hull is built from a list of measured and predicted phases of these elements, in the same method. Most of those were relaxed by a learned potential and then loosely by DFT, which in a few left the potential's cell as it was.", "In our tests the cohesive energies of 22 transition metals missed by 0.4 eV per atom on average, and a compound carries its elements' errors in proportion.", "The states at the Fermi level are averaged over about 0.1 eV.", "A label such as Mg1 counts that element's sites, in the structure's order.", "The formation energy is relative to hcp Mg, fcc Cu and hcp Zn."], "structure": {"cell": {"a": 5.029, "c": 7.069}, "sites": [["Mg", "1a", 0, 0, 0], ["Mg", "1c", 0.5, 0.5, 0.5], ["Mg", "2g", 0, 0.5, 0.2675], ["Cu", "4j", 0.247, 0, 0.3764], ["Zn", "4k", 0.2489, 0.5, 0.8689]], "relaxed_in": "r²SCAN", "before_relaxation": {"source": "a calculated one from the Open Quantum Materials Database", "space_group": "P-4m2", "cell": {"a": 5.068, "c": 7.13}, "sites": [["Mg", "1a", 0, 0, 0], ["Mg", "1c", 0.5, 0.5, 0.5], ["Mg", "2g", 0, 0.5, 0.2682], ["Cu", "4j", 0.2471, 0, 0.3765], ["Zn", "4k", 0.2487, 0.5, 0.869]]}}, "values": {"formation_energy_eV_per_atom": -0.183, "energy_above_hull_meV_per_atom": 25, "cohesive_energy_eV_per_atom": 2.54, "band_gap_eV": 0.0, "states_at_fermi_level_per_eV_per_atom": 0.24, "unenhanced_sommerfeld_coefficient_mJ_per_K2_per_mol_of_atoms": 0.57, "density_g_per_cm3": 5.69, "volume_Å3_per_atom": 14.9, "magnetic_order": "none", "dimensions_of_bonding": 3, "is_polar": false, "nearest_neighbours_Å": {"Cu–Cu": 2.48, "Cu–Zn": 2.49, "Mg–Cu": 2.82, "Mg–Zn": 2.9}, "neighbours": {"Mg1": "4 Cu at 2.94 Å, 8 Zn at 2.96 Å and 4 Mg at 3.15 Å", "Mg2": "4 Zn at 2.90 Å, 8 Cu at 2.95 Å and 4 Mg at 3.00 Å", "Mg3": "6 Cu (2 at 2.82 and 4 at 2.91 Å), 6 Zn (4 at 2.97 and 2 at 3.08 Å) and 4 Mg (2 at 3.00 and 2 at 3.15 Å)", "Cu": "4 Cu (3 at 2.48 and 1 at 2.54 Å), 2 Zn at 2.49 Å and 6 Mg at 2.82 to 2.95 Å [icosahedron]", "Zn": "2 Cu at 2.49 Å, 4 Zn (1 at 2.50, 1 at 2.53 and 2 at 2.57 Å) and 6 Mg at 2.90 to 3.08 Å [icosahedron]"}, "lowest_mixture_of_other_formulas": [{"formula": "Mg3Cu4Zn2", "space_group": "C2/m", "share_of_atoms": 0.6, "formation_energy_eV_per_atom": -0.185, "structure_is_by_analogy": true}, {"formula": "Mg2CuZn3", "space_group": "R-3m", "share_of_atoms": 0.4, "formation_energy_eV_per_atom": -0.198, "structure_is_from": "Alexandria"}], "energy_above_that_mixture_meV_per_atom": 7}, "notes_on_the_results": {"notes": ["The crystal lies 25 meV per atom above another structure of this formula, one from the Materials Project in space group Imma. That structure has a formation energy of −0.208 eV per atom and 14.9 Å³ per atom, and is listed with 6 atoms in its primitive cell. On its own mesh of k-points, that structure's gap is zero in r²SCAN.", "No lower state came from starting with parallel spins."]}, "run_times": {"relaxation_and_ground_state": ["The learned potential PET-MAD, first guess at the structure, which DFT may not use (12 atoms): 15 s on 4 vCPUs (AMD EPYC).", "r²SCAN single point, 5 runs (12 atoms): from 21 s (245 k-points, light settings) to 45 s (490 k-points) on 4 vCPUs (Intel Xeon), summing to 2.6 min.", "r²SCAN relaxation (12 atoms, 216 k-points, 4 steps): 10 s on 16 vCPUs (Intel Xeon).", "r²SCAN single point with band energies (12 atoms, 256 k-points, bands at 138 k-points): 22 s on 16 vCPUs (Intel Xeon).", "Together these used 20 vCPU-minutes."]}}